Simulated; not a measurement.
{"material": "amorphous In₇₀Hf₃₀ oxide", "nominal_atomic_percent": {"Hf": 11.32, "In": 26.42, "O": 62.26}, "how_its_cells_were_made": "The learned potential PET-MAD-S 1.6 cooled 6 melts of about 98 atoms (starting temperature 4300 to 4500 K) at 94 to 300 K/ps, with its pressure corrected to DFT's, to 45% of their starting temperature, and then to 300 K in a few ps. VASP, in r²SCAN+rVV10 without spin, then relaxed each glass's atoms and volume at 0 K. Springs kept the hot anions from pairing. So fast a quench leaves more disorder than a real glass has, and the composition may really crystallise or unmix.", "cell": "Number 4 of 6. One cell's values scatter about the glass's.", "atoms_in_the_cell": {"Hf": 11, "In": 26, "O": 61}, "structure": {"method": "A learned potential's quench, last relaxed in r²SCAN+rVV10 by our DFT code.", "cubic_cell_side_angstrom": 10.896, "positions_angstrom": {"Hf": [[3.88, 6.32, 5.76], [6.76, 5.55, 4.28], [1.0, 10.53, 9.78], [0.21, 10.28, 2.24], [1.33, 4.44, 4.97], [0.99, 1.34, 4.65], [8.84, 2.86, 4.93], [1.19, 7.03, 3.11], [10.02, 3.94, 2.15], [10.83, 2.82, 7.69], [3.3, 9.94, 2.14]], "In": [[1.05, 9.15, 5.64], [7.53, 0.76, 2.35], [6.09, 8.59, 0.09], [6.11, 8.7, 3.24], [9.22, 8.13, 4.51], [5.04, 1.98, 10.87], [1.23, 6.48, 7.83], [8.59, 10.85, 6.08], [9.37, 1.22, 10.75], [5.65, 2.91, 6.15], [4.18, 5.86, 1.33], [7.03, 3.97, 1.44], [4.22, 0.07, 5.46], [3.7, 8.62, 8.27], [8.88, 5.5, 6.95], [7.29, 2.91, 8.8], [5.78, 5.5, 9.04], [3.97, 2.42, 2.85], [1.94, 2.61, 0.32], [6.12, 10.88, 8.25], [1.51, 7.53, 10.71], [9.38, 8.7, 8.68], [2.79, 1.53, 7.9], [6.53, 8.21, 6.42], [9.85, 5.0, 9.98], [8.91, 7.33, 1.2]], "O": [[10.38, 8.25, 2.48], [5.07, 4.8, 5.22], [1.64, 9.5, 0.72], [6.77, 1.13, 9.92], [7.91, 1.25, 4.33], [5.98, 2.19, 1.95], [5.14, 6.86, 7.46], [8.24, 4.22, 3.42], [4.5, 8.31, 1.65], [10.03, 1.59, 6.16], [0.64, 8.66, 9.11], [2.78, 6.9, 9.21], [2.53, 7.9, 6.57], [0.59, 0.93, 0.53], [4.56, 10.1, 3.67], [3.72, 0.85, 1.25], [7.77, 7.21, 3.03], [3.35, 2.38, 9.73], [1.53, 2.65, 6.35], [7.64, 9.49, 7.69], [2.38, 5.18, 6.56], [8.07, 8.13, 10.39], [2.14, 0.08, 5.83], [10.57, 6.69, 0.07], [5.43, 7.28, 4.66], [6.71, 9.89, 1.67], [7.97, 5.07, 8.77], [7.53, 9.39, 4.82], [7.32, 1.51, 7.05], [9.31, 10.77, 1.59], [7.5, 4.11, 5.83], [9.99, 9.3, 6.46], [8.73, 5.16, 0.97], [1.95, 8.9, 3.38], [5.0, 9.56, 6.76], [10.05, 6.8, 7.99], [6.15, 3.8, 10.49], [0.2, 7.29, 4.98], [2.2, 3.0, 3.94], [0.2, 5.21, 3.3], [4.66, 1.26, 7.21], [10.66, 10.58, 4.2], [5.75, 5.24, 2.55], [8.65, 2.46, 1.37], [2.6, 6.0, 4.17], [0.26, 3.78, 0.55], [10.29, 4.22, 6.01], [9.86, 10.63, 9.42], [2.63, 10.42, 8.66], [3.51, 3.75, 1.29], [5.54, 3.77, 7.98], [0.9, 1.52, 8.8], [1.84, 0.55, 2.96], [5.43, 6.57, 10.71], [5.1, 9.55, 9.53], [10.48, 2.64, 3.69], [7.92, 6.76, 5.65], [0.47, 4.55, 8.57], [4.83, 1.87, 4.6], [9.35, 2.76, 9.21], [2.26, 6.55, 1.47]]}}, "density": {"method": "The volume that VASP's r²SCAN+rVV10 gave after the learned potential's quench.", "known_error": "It was 4% from the measured density (root mean square) in 45 oxide glasses and dense films.", "g_per_cm3": 7.61}, "thermal_conductivity": {"method": "Calculated by the harmonic theory of Allen and Feldman, in r²SCAN+rVV10 without spin, by our plane-wave PAW DFT code. That relaxed the cell's atoms again at its volume, to 0.003 eV/Å, and found its force constants by perturbation theory, at 500 eV and Γ. They were interpolated to 4×4×4 wavevectors, with the long-ranged forces of the Born charges. A mode's diffusivity sums its couplings to the others by the heat flux, and we gave that sum's delta function a Gaussian's standard deviation of 1 meV, which is four spacings of the lower half of the modes. The modes have Bose–Einstein statistics, and the structure is frozen at every temperature. Anharmonicity, the long free paths of sound waves, any electrons' heat and a film's interfaces are left out.", "known_error": "It usually reads low, and it failed its check on films. For about 55 bulk oxide glasses at room temperature, it gave a median 0.8 of the measured value, and 0.65 to 1.1 for eight in ten. About a quarter of those were measured as diffusivities, which we multiplied by our own heat capacities. For 19 oxide and nitride films the median was 0.8 too, but that range was 0.5 to 1.6, and it predicted the changes between one laboratory's films no better than assuming none. In–Zn and In–Ga–Zn oxides read 0.45 to 0.75, and no oxide of Hf or Zr could be checked. Other temperatures are nearly unchecked, and the cold values can be much lower still, as Si₃N₄'s was at 100 K.", "at_300_k_w_per_m_k": 0.801, "along_x_y_and_z_at_300_k_w_per_m_k": [0.816, 0.817, 0.771], "by_temperature_w_per_m_k": {"100 K": 0.438, "150 K": 0.582, "200 K": 0.683, "250 K": 0.753, "300 K": 0.801, "400 K": 0.86, "500 K": 0.891, "600 K": 0.91}}, "dielectric_response": {"method": "Perturbation theory in r²SCAN+rVV10 by our DFT code, on a shifted 2×2×2 mesh, with the ions' part from the harmonic modes at Γ. One soft mode can dominate that part in a cell.", "known_error": "These weren't themselves checked against measurements. In 356 oxide cells both constants were a median 2% above those of a method in VASP, whose static constant erred by about 25% against measured oxides. That one was 1.6 to 1.8 times too high for five of nine films with much La or Zr, and only 0.4 to 0.6 of the four highest measured constants, those of Nb₂O₅, SrTa₂O₆, LaLuO₃ and a bismuth borate.", "electronic_dielectric_constant": 4.33, "static_dielectric_constant": 19.7, "mean_born_charges_e": {"Hf": 4.9, "In": 3.3, "O": -2.29}}, "notes_on_the_results": {"remarks": ["1 of the 6 melts showed Bragg peaks at first, and ended amorphous only when cooled again, faster."]}, "run_times": ["r²SCAN+rVV10 relaxation, perturbation theory with a field and Allen–Feldman sums in our DFT code (98 atoms): 635 s on 16 vCPUs (AMD EPYC)."]}